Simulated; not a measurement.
{"formula": "YScAgAu", "space_group": "F-43m", "property": "plasma frequency and Fermi velocity", "method": {"name": "r²SCAN", "program": "The DFT code and BoltzTraP2 26.3.1", "known_error": "In our tests on 28 metals, its plasma frequencies missed the measured ones by 13% in the median and were mostly too high, most of all in the magnets Fe and FeSn, at 1.7 and 2.6 times the measured."}, "notes": ["BoltzTraP2 interpolated the bands from 220 irreducible k-points. The sums over the Fermi surface are at 300 K, without spin–orbit coupling. The plasma frequency is Drude's, unscreened. All electrons are taken to have one mean free path λ, which isn't calculated. Correlations that make electrons heavier are left out."], "values": {"plasma_frequency_eV": 4.42, "rms_fermi_velocity_1e5_m_per_s": 5.15, "resistivity_times_mean_free_path_1e-16_ohm_m2": 13.5}, "structure": {"cell": {"a": 7.009}, "sites": [["Y", "4a", 0, 0, 0], ["Sc", "4b", 0.5, 0.5, 0.5], ["Ag", "4c", 0.25, 0.25, 0.25], ["Au", "4d", 0.75, 0.75, 0.75]], "relaxed_in": "r²SCAN", "starting_structure": "a calculated one from the Open Quantum Materials Database"}, "ground_state": {"method": "r²SCAN", "program": "dft", "energy_above_hull_meV_per_atom": 45, "magnetic_order": "none"}, "notes_on_the_results": {"notes": ["On their own k-mesh, these sums have 0.61 states per eV and atom at the Fermi level."]}, "run_times": {"this_property": ["r²SCAN single point with band energies, 5 runs (4 atoms, 8×8×8 k-mesh): from 6 s (bands at 45 k-points) to 19 s (bands at 320 k-points) on 4 vCPUs (AMD EPYC), summing to 57 s.", "BoltzTraP2, band interpolation and Boltzmann transport, 3 runs (4 atoms, 4 bands): from 7 s (45 irreducible k-points) to 7 s (220 irreducible k-points) on 4 vCPUs, summing to 21 s.", "Together these used 5.2 vCPU-minutes."]}}